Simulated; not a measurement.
{"formula": "MnP4", "space_group": "Cc", "property": "point defect", "of": {"defect": "N on P's site", "site": ["P", "4a", 0.2885, 0.0555, 0.5215]}, "method": {"name": "r²SCAN supercell at one k-point, searched from several starting structures in PBEsol, corrected for its size, and set against HSE06's band edges", "program": "VASP 6.6.1, with our DFT code for the band edges and the permittivity, and pydefect 0.10.1 for the correction", "known_error": "This sort of defect wasn't checked systematically, but donors' levels deeper than 0.1 eV were 0.4 eV from measured ones on average, and anion vacancies' 0.6 eV; formation energies were 0.5 eV off for Schottky and Frenkel pairs, nearly all in halides, and a like calculation of neutral oxygen vacancies was 0.8 eV off."}, "notes": ["N₂ is taken as no richer than at 1000 K and 1 bar, and all else is at 0 K.", "An electron that might trap itself beside it wasn't sought. Only the nearest neighbours are listed, so longer bonds may be left out."], "caution": "Some of these results are doubtful; see the notes after them.", "structure": {"cell": {"a": 5.096, "b": 10.503, "c": 10.859, "beta": 93.82}, "sites": [["Mn", "4a", 0, 0.1, 0], ["Mn", "4a", 0.2184, 0.2278, 0.2217], ["P", "4a", 0.0186, 0.1156, 0.7875], ["P", "4a", 0.0303, 0.4183, 0.7624], ["P", "4a", 0.1873, 0.4498, 0.9573], ["P", "4a", 0.1951, 0.2467, 0.4405], ["P", "4a", 0.2885, 0.0555, 0.5215], ["P", "4a", 0.3033, 0.2533, 0.021], ["P", "4a", 0.4135, 0.1199, 0.7113], ["P", "4a", 0.425, 0.4276, 0.6966]], "relaxed_in": "r²SCAN", "starting_structure": "a calculated one from the Materials Project"}, "values": {"host_band_gap_eV": 1.72, "stable_charges": [0, -1], "transition_levels": [{"charges": "0/-1", "above_valence_band_eV": 1.22, "below_conduction_band_eV": 0.5}], "formation_energy_with_fermi_level_at_valence_band_top_eV": {"0": 2.13, "-1": 3.35, "-2": 5.28}, "formation_energy_with_fermi_level_in_mid_gap_eV": 2.13, "growth_for_these_energies": {"favours_the_defect": "most", "chemical_potentials_from_elements_at_0_K_eV": {"N": -1.03, "P": -0.2}, "in_equilibrium_with": ["N₂ gas at 1000 K and 1 bar", "solid MnP from the Materials Project"]}, "unpaired_electrons": {"0": 0, "-1": 1}, "capture_of_a_carrier": {"charge_before": -1, "captures": "hole", "zero_phonon_line_eV": 1.22, "relaxation_energy_eV": 0.37, "mean_phonon_energy_meV": 37, "huang_rhys_factor": 10.0, "classical_barrier_to_nonradiative_capture_eV": 0.49, "emission_peak_if_radiative_eV": 0.85, "emission_width_at_300_K_eV": 0.35}}, "ground_state": {"method": "r²SCAN", "program": "our DFT code", "energy_above_hull_meV_per_atom": 0, "magnetic_order": "none"}, "notes_on_the_results": {"notes": ["Charges from +2 to −2 were calculated, in a supercell of 80 atoms whose images lie 10.2 Å apart. There, at one mean-value k-point, away from Γ, VASP relaxed 18 defect structures with PBEsol, and then, with r²SCAN, the best at each charge that the defect held. A relaxation stops, often at its first step in the second functional, once it is predicted to gain under 4 meV more in the first or 8 meV in the second, and that gain is counted. One that runs out of steps may have up to 50 meV left. The size correction (after Kumagai and Oba) uses a static permittivity of 20 to 23 by axis. Of three sites it is on the one that is lowest at a charge of 0, by 0.16 and 0.39 eV in PBEsol. Its other charges were started only there, and on another site its levels may differ. Of the eight sites that P has, only three were calculated.", "Aligned by the mean electrostatic potential, HSE06's valence-band top lies 0.72 eV below r²SCAN's, and its conduction-band bottom 0.25 eV above r²SCAN's, whose gap is 0.75 eV with the supercell's settings. Unless it is said below, a deep level stays put while those edges move, so its depth changes by that edge's shift.", "At a charge of 0, it has 3 P at 1.81 to 1.94 Å, where P had 3 P at 2.19 to 2.23 Å and 1 Mn at 2.20 Å (of which 1 Mn is now 2.60 Å away), and lies 0.4 Å off the site. At a charge of −1, with one unpaired electron and 79% of the atoms' spin on two Mn, it has 3 P at 1.81 to 1.94 Å, where P had 3 P at 2.19 to 2.23 Å and 1 Mn at 2.20 Å (of which 1 Mn is now 2.61 Å away), and lies 0.4 Å off the site.", "At a charge of −2 it or the atoms near it can rearrange, but the best such structure that was found misses being stable by 0.21 eV where it comes nearest: it has 2 P at 1.70 to 1.73 Å, where P had 3 P at 2.19 to 2.23 Å and 1 Mn at 2.20 Å (of which 1 Mn is now 2.42 Å away and 1 P is now 2.57 Å away), and lies 0.6 Å off the site.", "At a charge of −1 the defect can capture a hole from the valence-band top, which frees 1.22 eV. The atoms then move, by 1.8 amu^½ Å in mass-weighted distance, and give 0.37 eV to phonons, so the emission peaks at 0.85 eV. By the forces that set off that motion, the phonons' mean energy is 37 meV, and so the Huang–Rhys factor is 10.0. That makes the band 0.28 eV wide at half its height in the cold, and 0.35 eV at 300 K. The two states' parabolas cross 0.49 eV up, which is the classical barrier to capture without light. Any error in HSE06's gap passes into these energies. Stiff modes rule the phonons' mean energy, so the Huang–Rhys factor is a lower bound. In our tests in GaN, this method's emission peaks were 0.15 to 0.9 eV too low.", "Another form of this crystal is 1 meV per atom lower, so this one may be unstable to a distortion that this supercell can't hold.", "The remaining notes are on the crystal's structure and ground state.", "At its size, the gap in r²SCAN is typically 20 to 40% too narrow, by our tests, and can be under half the real one."]}, "run_times": {"this_property": ["Our DFT code, r²SCAN single point (20 atoms, 40 k-points): 15 s on 4 vCPUs (Intel Xeon 6975P-C).", "Our DFT code, HSE06 single point with band energies (20 atoms, 75 k-points, bands at 4 k-points): 14 min on 16 vCPUs (Intel Xeon).", "Our DFT code, r²SCAN single point with band energies (20 atoms, 75 k-points, bands at 4 k-points): 18 s on 4 vCPUs (Intel Xeon 6975P-C).", "Our DFT code, r²SCAN DFPT Γ-point phonons, permittivity and Born charges with their ground state (20 atoms, 144 k-points, further k-points of its own for the field's response): 8 s on one H100 GPU.", "pydefect, finite-size charge corrections, 16 runs: 2 to 4 s each on 4 vCPUs (AMD EPYC), summing to 41 s.", "Its runs, timed or not, include those on the perfect crystal, and any on an element, but not those behind its hull of competing phases."]}}